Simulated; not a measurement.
{"formula": "Fe5Pt4", "space_group": "I4/mmm", "property": "plasma frequency and Fermi velocity", "method": {"name": "r²SCAN", "program": "The DFT code and BoltzTraP2 26.3.1", "known_error": "In our tests on 28 metals, its plasma frequencies missed the measured ones by 13% in the median and were mostly too high, most of all in the magnets Fe and FeSn, at 1.7 and 2.6 times the measured."}, "notes": ["BoltzTraP2 interpolated the bands from 159 irreducible k-points. The sums over the Fermi surface are at 300 K, without spin–orbit coupling. The plasma frequency is Drude's, unscreened. All electrons are taken to have one mean free path λ, which isn't calculated. Correlations that make electrons heavier are left out.", "These are the figures of the magnetic order that is given, and can change much with that order.", "The remaining notes are on the crystal's structure and ground state.", "r²SCAN puts the magnetic metals Cr, Fe and Co too low in energy beside many of their compounds, so one that has been made can seem unstable, most of all where that element is among its competing phases.", "r²SCAN can give a metal moments that are too large, or that the real one lacks, and can choose the wrong order."], "structure": {"cell": {"a": 8.024, "c": 3.867}, "sites": [["Fe", "2a", 0, 0, 0], ["Fe", "8i", 0.3327, 0, 0], ["Pt", "8h", 0.3322, 0.3322, 0]], "relaxed_in": "r²SCAN", "starting_structure": "a calculated one from the Alexandria database"}, "values": {"plasma_frequency_eV": 5.09, "rms_fermi_velocity_1e5_m_per_s": 6.22, "resistivity_times_mean_free_path_1e-16_ohm_m2": 14.5, "lowest_plasma_frequency_eV": 4.7, "highest_plasma_frequency_eV": 5.27, "resistivity_times_mean_free_path_along_best_axis_1e-16_ohm_m2": 13.7, "resistivity_times_mean_free_path_along_worst_axis_1e-16_ohm_m2": 16.4, "spin_polarisation_of_current_percent": 80}, "ground_state": {"method": "r²SCAN", "program": "dft", "energy_above_hull_meV_per_atom": 74, "magnetic_order": "ferromagnetic"}, "notes_on_the_results": {"notes": ["The plasma frequency is 5.27 eV in the ab plane and 4.70 along c, with a root mean square of 5.09.", "The resistivity times λ is 13.7 × 10⁻¹⁶ Ω m² in the ab plane and 16.4 along c, with a harmonic mean of 14.5.", "The mean plasma frequency is 4.83 eV for the majority spin and 1.62 eV for the minority spin, which add in squares. In these sums the two spins have 0.15 and 0.21 states per eV and atom, with root-mean-square velocities of 9.20 and 2.57 × 10⁵ m/s. With one relaxation time, the current's spin polarisation is 80%, in favour of the majority spin.", "The remaining notes are on the crystal's structure and ground state.", "Another structure of this formula, one from Alexandria in space group I4/mmm too but with its atoms arranged differently, lies 12 meV per atom below the crystal."]}, "run_times": {"this_property": ["r²SCAN single point with band energies, 3 runs (9 atoms, 648 k-points, spin-polarised): from 14 s (bands at 78 k-points) to 34 s (bands at 320 k-points) on 16 vCPUs (AMD EPYC), summing to 62 s.", "BoltzTraP2, band interpolation and Boltzmann transport, 2 runs (9 atoms, 14 bands): 28 s (78 irreducible k-points) and 34 s (159 irreducible k-points) on 4 vCPUs (AMD EPYC).", "Together these used 21 vCPU-minutes."]}}